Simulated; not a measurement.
{"molecule": "HfBr(NMe2)2", "what": "The cross section and rate for the ionisation of bromobis(dimethylamido)hafnium by electrons, with its polarisability, in the gas", "formula": "C4H12BrHfN2", "ligands": {"NMe2": "dimethylamido"}, "about": "Each species is calculated as one molecule in vacuum, in its lowest form found. Molecules are chosen to fill series, and some have never been made.", "series": ["The ions of Hf(NMe2)2X, in the gas", "The ions of HfBrX2, in the gas", "The ions of HfBr₃₋ₙ(NMe2)ₙ, in the gas", "The ions of HfBr(NMe2)ₙ, in the gas"], "method": {"structure": "The lowest form found of the neutral, a doublet, from starts that the learned potential OrbMol-v2 proposed. It was relaxed in ωB97X-D3(BJ), in PySCF.", "cross_section": "The binary-encounter-Bethe (BEB) model of Kim and Rudd (Phys. Rev. A 50, 3954), a formula with no fitted constant, on the binding and kinetic energies of Hartree–Fock orbitals from PySCF 2.15.1. Those are in def2-TZVP. The level with the largest share (100%) of the orbital that ωB97X-D3(BJ)'s ion lacks is moved to ωB97M-V's vertical ionisation energy, as is any that lies above that, and the others keep Hartree–Fock's energies, which are often too deep. The rates depend strongly on those levels, so they're rougher than the peak. It's the total over all the ions that a collision gives, but leaves out excitation followed by autoionisation. Orbitals of like energies are listed together. Atoms beyond Ne have that basis uncontracted, and SBKJC core potentials, after Huo and Kim (Chem. Phys. Lett. 319, 576). Ionisation from those cores is left out.", "on_G₀W₀'s_levels": "The same sum, on ωB97X-D3(BJ)'s orbitals in that basis, with their binding energies from PySCF's G₀W₀ (density-fitted, by analytic continuation), and with no level moved. Each estimates a band of the photoelectron spectrum, without spin–orbit coupling, though beyond about 20 eV a real band often breaks up into satellites. Levels that DFT puts deeper than 40 eV only keep DFT's energies, and are marked so. A level's make-up is Löwdin's, in the free atoms' orbitals. Each spin has levels of its own, which only roughly stand for the ion's multiplets.", "dipole_and_polarisability": "ωB97M-V without its VV10 term, in PySCF, with all electrons in x2c-TZVPPall and diffuse functions. The polarisability is the electronic part alone, from the dipole in small static fields."}, "checks_against_measurements": ["On 1 measured peak cross section of a transition metal's compound, BEB on Hartree–Fock's levels is off by 0.30 Å² (2.0%), but that is too few to judge. BEB on G₀W₀'s levels is off by 9.7%.", "The rates, and the cross sections away from the peak, aren't checked.", "On 23 measured first photoelectron bands of transition metals' compounds (mostly closed shells), G₀W₀ is off by a mean of 0.25 eV (2.6%) and at most 0.7 eV, which passes the limit of 5% that was set beforehand. Their deeper levels aren't checked.", "On 16 measured polarisabilities (of hydrides, halides, three metallocenes and OsO4), ωB97M-V is off by a mean of 0.31 Å³ (3.6%), which passes the limit of 6% that was set beforehand, as do its trends. It had no case like this one, so this counts as unchecked."], "vertical_ionisation_energy_eV": {"ωB97M-V": 6.14, "PBE0-D3(BJ)": 6.14, "r²SCAN-D4": 6.2, "B2GP-PLYP-D3(BJ)": 6.05}, "Hartree–Fock_orbitals_[binding_eV,kinetic_eV,electrons]": [[7.2, 23.9, 1, "moved to the ionisation energy"], [9.4, 37.7, 1], [9.7, 38.7, 2], [10.0, 39.3, 1], [10.9, 20.1, 2], [11.0, 17.1, 2], [12.0, 24.6, 2], [12.8, 38.1, 4], [14.0, 33.9, 2], [14.3, 33.1, 2], [14.9, 27.4, 4], [16.5, 33.9, 4], [16.9, 26.3, 4], [17.0, 29.1, 2], [17.6, 28.0, 2], [22.6, 40.0, 4], [26.0, 36.7, 4], [27.0, 13.9, 2], [32.1, 47.1, 4], [43.4, 44.4, 1], [44.7, 42.7, 5], [81.0, 33.0, 2], [306.3, 436.0, 8], [422.8, 601.9, 4]], "BEB_cross_section_Å²": {"8 eV": 0.478, "10 eV": 1.01, "12 eV": 2.18, "15 eV": 4.8, "20 eV": 9.9, "30 eV": 17.1, "50 eV": 22.7, "70 eV": 23.8, "100 eV": 22.9, "200 eV": 18.0, "500 eV": 10.5, "1000 eV": 6.33}, "its_peak": {"eV": 71, "Å²": 23.8}, "BEB_rate_coefficient_for_Maxwellian_electrons_m³_per_s": {"kT = 2 eV": {"value": 1.5e-15, "with_the_methods'_highest_and_lowest_ionisation_energies": [1.5e-15, 1.6e-15]}, "kT = 3 eV": {"value": 8e-15, "with_the_methods'_highest_and_lowest_ionisation_energies": [7.9e-15, 8.2e-15]}, "kT = 5 eV": {"value": 4e-14, "with_the_methods'_highest_and_lowest_ionisation_energies": [4e-14, 4.1e-14]}, "kT = 10 eV": {"value": 1.8e-13, "with_the_methods'_highest_and_lowest_ionisation_energies": [1.8e-13, 1.8e-13]}}, "on_G₀W₀'s_levels": {"G₀W₀_levels_[binding_eV,kinetic_eV,electrons,make-up]": [[6.2, 23.7, 1, "65% Hf 5d, 32% Hf 6s"], [8.7, 39.8, 2, "68% N 2p"], [8.9, 39.3, 2, "60% N 2p"], [10.2, 22.0, 2, "85% Br 4p"], [10.4, 17.4, 2, "92% Br 4p"], [11.1, 29.3, 2, "60% Br 4p"], [11.7, 39.8, 2, "36% N 2p"], [11.9, 33.5, 2, "27% N 2p, 24% Br 4p"], [13.2, 34.1, 2, "51% C 2p, 32% H 1s"], [13.5, 33.2, 2, "51% C 2p, 33% H 1s"], [14.1, 28.1, 4, "59% C 2p, 38% H 1s"], [15.3, 35.1, 4, "47% C 2p, 29% N 2p"], [15.6, 26.6, 4, "52% C 2p, 25% H 1s"], [15.7, 29.5, 2, "50% C 2p, 25% H 1s"], [16.2, 28.0, 2, "46% C 2p, 22% H 1s"], [20.1, 41.0, 4, "32% H 1s, 22% C 2s"], [22.8, 14.1, 2, "91% Br 4s"], [23.1, 37.9, 4, "48% C 2s, 31% H 1s"], [27.3, 47.8, 4, "42% N 2s, 26% C 2s"], [39.2, 44.0, 1, "100% Hf 5p"], [40.6, 42.8, 5, "97% Hf 5p", "DFT's"], [72.7, 33.5, 2, "97% Hf 5s", "DFT's"], [280.4, 435.5, 8, "99% C 1s", "DFT's"], [391.8, 601.4, 4, "100% N 1s", "DFT's"]], "BEB_cross_section_Å²": {"8 eV": 0.45, "10 eV": 1.28, "12 eV": 2.94, "15 eV": 6.19, "20 eV": 12.1, "30 eV": 20.1, "50 eV": 26.1, "70 eV": 27.0, "100 eV": 25.8, "200 eV": 20.0, "500 eV": 11.6, "1000 eV": 6.97}, "its_peak": {"eV": 68, "Å²": 27.0}, "BEB_rate_coefficient_for_Maxwellian_electrons_m³_per_s": {"kT = 2 eV": 1.8e-15, "kT = 3 eV": 1e-14, "kT = 5 eV": 4.9e-14, "kT = 10 eV": 2.2e-13}, "agreement": "Its first level, at 6.22 eV, is 1% above ωB97M-V's vertical ionisation energy. Its peak is 13% above that on Hartree–Fock's levels, and its rate at kT = 3 eV is 24% above theirs."}, "in_ωB97M-V": {"dipole_moment_D": 3.16, "mean_polarisability_Å³": 21.3}, "atoms_in_ωB97X-D3(BJ)_Å": "Hf 0.000 0.000 0.000; Br -1.968 -0.845 1.355; C 0.476 2.385 1.688; N 0.879 1.758 0.437; C 1.853 2.537 -0.300; H 1.334 2.519 2.373; H 0.015 3.376 1.518; H -0.269 1.762 2.214; H 2.106 2.045 -1.252; H 1.464 3.544 -0.542; H 2.790 2.668 0.274; C -0.037 -2.225 -1.958; N 0.736 -1.064 -1.544; C 1.943 -0.878 -2.323; H -0.943 -2.333 -1.334; H -0.371 -2.140 -3.009; H 0.544 -3.160 -1.857; H 1.718 -0.708 -3.393; H 2.514 -0.011 -1.957; H 2.606 -1.761 -2.256", "run_times": ["ωB97X-D3(BJ) relaxations of a neutral species, with its vibrations, and its single points in four functionals and with spin–orbit coupling, and its ions at that structure, its Hartree–Fock orbitals and its dipole in small fields, in PySCF (20 atoms): 1,443 s on 16 vCPUs (Intel Xeon).", "ωB97X-D3(BJ) single points of a neutral and its cation, with the neutral's Hartree–Fock orbitals and G0W0 levels, in PySCF (20 atoms): 382 s on 16 vCPUs (AMD EPYC)."]}